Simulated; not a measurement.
{"formula": "K2AuP", "space_group": "Cmcm", "property": "point defect", "of": {"defect": "Ba on Au's site"}, "method": {"name": "HSE06 supercell at one k-point, with the atoms held where r²SCAN+rVV10 left them after a search in PBEsol, and corrected for its size", "program": "VASP 6.6.1, with our DFT code for the band gap and the permittivities, and pydefect 0.10.1 for the correction"}, "notes": ["Charges from +1 to −3 were calculated, in a supercell of 48 atoms whose images lie 9.7 Å apart. There, at one mean-value k-point, away from Γ, VASP relaxed 18 defect structures with PBEsol, and then, with r²SCAN+rVV10, the best at each charge that the defect held. A relaxation stops, often at its first step in the second functional, once it is predicted to gain under 4 meV more in the first or 8 meV in the second, and that gain is counted. One that runs out of steps may have up to 50 meV left. The size correction (after Kumagai and Oba) uses a static permittivity of 7.5 to 15.5 by axis.", "Only the nearest neighbours are listed, so longer bonds may be left out.", "A shallow level's depth isn't the hybrid's own, since the model takes its mass and permittivity from the study in r²SCAN.", "The remaining notes are on the crystal's structure and ground state.", "The gap in r²SCAN+rVV10 is typically 20 to 30% too narrow, by our tests."], "structure": {"cell": {"a": 9.68, "b": 7.396, "c": 6.086}, "sites": [["K", "8g", 0.1716, 0.3541, 0.25], ["Au", "4a", 0, 0, 0], ["P", "4c", 0, 0.7485, 0.25]], "relaxed_in": "r²SCAN+rVV10", "starting_structure": "a measured one from the Crystallography Open Database"}, "values": {"host_band_gap_eV": 1.49, "stable_charges": [1, 0], "transition_levels": [{"charges": "+1/0", "above_valence_band_eV": 1.46, "below_conduction_band_eV": 0.04, "kind": "shallow donor"}]}, "ground_state": {"method": "r²SCAN+rVV10", "program": "our DFT code", "energy_above_hull_meV_per_atom": 0, "magnetic_order": "none"}, "notes_on_the_results": {"notes": ["VASP then ran HSE06 on two of the defect's structures and on the perfect cell, with the atoms held. Those are the states that were stable in r²SCAN or might become so, and the hybrid hasn't tested any other charge. The valence-band top is the perfect cell's highest level, moved by r²SCAN's step from its k-point to the true top, and the gap of 1.5 eV is HSE06's by our DFT code. These values leave out spin–orbit coupling, which narrows the ground state's gap by 0.10 eV.", "As the Fermi level rises through the gap, the defect's charge goes from +1 to 0. (+1/0) is shallow: no deeper state of its electron was found, and a hydrogen-like model with a calculated band mass of 0.3 free-electron masses binds it by roughly 0.035 eV. No negative state was found to be stable in the gap.", "Counting from the valence-band top, the study from r²SCAN+rVV10's energies, in the same gap, has (+1/0) at 1.43 eV.", "At a charge of +1, it has 2 P at 2.99 Å, 4 K at 3.14 to 3.52 Å and 2 Au at 3.27 Å, where Au had 2 P at 2.40 Å, 2 Au at 3.04 Å and 2 K at 3.45 Å, and lies 1.3 Å off the site."], "on_the_method": {"known_error": "Twenty donors' levels were 0.13 eV from measured ones on average, but the eight deeper than 0.1 eV were 0.3 off and the worst 1.2."}}, "run_times": {"this_property": ["Our DFT code, r²SCAN single point, 2 runs (8 atoms): 8 s (48 k-points) and 9 s (180 k-points) on 4 vCPUs (AMD EPYC).", "Our DFT code, r²SCAN single point with band energies, 2 runs (8 atoms, 48 k-points): 8 s (bands at 8 k-points) and 9 s (bands at 70 k-points) on 4 vCPUs (AMD EPYC).", "Our DFT code, HSE06 single point with band energies (8 atoms, 105 k-points, bands at 1 k-point): 71 s on 16 vCPUs (AMD EPYC).", "Our DFT code, r²SCAN single point with band energies (8 atoms, 105 k-points, bands at 4 k-points): 8 s on 4 vCPUs (AMD EPYC).", "Our DFT code, r²SCAN DFPT Γ-point phonons, permittivity and Born charges with their ground state (8 atoms, 5×5×5 k-mesh, further k-points of its own for the field's response): 44 s on 16 vCPUs (AMD EPYC).", "pydefect, finite-size charge corrections, 21 runs: 2 to 3 s each on 4 vCPUs, summing to 50 s.", "Its runs, timed or not, include those on the perfect crystal, and the semilocal search for the defect's structures."]}}